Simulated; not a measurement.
{"defect": "a vacancy of O", "passivant": "Se", "place": "0.8 Å into the amorphous InGaZnO₄ from interface 1, amorphous InGaZnO₄ under amorphous SiO₂", "stack": "amorphous SiO₂ on amorphous InGaZnO₄", "series": ["the passivants of one O vacancy (at O176, a vacancy of O) in a stack of amorphous SiO₂ on amorphous InGaZnO₄, by the passivant"], "model": "The clean cell has 245 atoms and is 11.0 × 11.0 Å in the plane. It repeats 14 Å of amorphous InGaZnO₄ and 12 Å of amorphous SiO₂, with no vacuum. The periodic stack has 14 Å of amorphous InGaZnO₄ and 12 Å of amorphous SiO₂, with two abrupt interfaces and no hydrogen. Both glasses were melted and quenched together, with walls to keep their cations from mixing, on the learned potential NEP89, and then annealed on the learned potential PET-MAD, while a restraint kept the layers from polarising along the normal. This one was chosen from 8 that r²SCAN relaxed, by their energies, gaps, built-in fields and odd coordinations. r²SCAN aged it by keeping whichever of 644 local disturbances lowered it, and relaxed its atoms and its period at a fixed area. The disorder of so small a cell leaves a built-in field of about 0.6 V/nm in the amorphous SiO₂, in r²SCAN. It is one model of many possible local structures.", "method": "Plane-wave PAW DFT in our DFT code, with waves that fade out about a cutoff of 510 eV and end at 561, the one k-point (¼, ¼, ¼) and 0.01 eV of Gaussian smearing. The meta-GGA r²SCAN and the screened hybrid HSE06 each relaxed all the atoms, at a fixed lattice. The learned potential PET-MAD, which knows no charge, relaxed 50 starts of the bare defect and 48 with the passivant, and proposed their forms. Rough neutral single points, and then the relaxed states' orbitals, suggested which charges could be stable with the Fermi level between about -0.4 and 4.2 eV on HSE06's scale below. No charge past ±4 was tried, nor past ±2 in a cell that differs from the clean one only by an O atom or an added H. This case is an exception, as its search went on to +6. r²SCAN relaxed the likeliest forms, and any that were built by rule, with the charge +2, +1 or 0 when bare and +6, +5, +4, +3, +2, +1 or 0 with the passivant. In each charge that the bare defect or the passivated one held, it also relaxed any new form among the lowest two that another learned potential found from those forms and 32 or more distortions. For the bare and the passivated defect that search had two rounds, whose starts and forms are counted together, repeats included. The second had more and other distortions, and handed up to twice as many forms to r²SCAN. There were also starts with the guest bonded to nearby O atoms, as nitrite, sulfite or selenite, and with any H of its own as a proton beside it. In the end each charge's Gaussian was moved across the layers from the defect's centre, by its fitted dipole over that charge and by 4 Å at most. The dipole was fitted again there, and that correction is the one used unless it gave a lower energy. The forms were then ranked again. HSE06 relaxed the lowest of them, and further starts. Each charge's lowest state was then solved again with a free spin and a search for lower electronic states. A charge counts only if it stays at the defect, and its periodic images are removed by this study's own solution of Komsa and Pasquarello's model for layered dielectrics. The single points are only of the charges that HSE06 holds. So small a cell can't show a shallow level. A layer's band edges are calculated apart, in the same functional on a k-mesh, and lined up by the potential at its inner atoms. They are the bulk material's, and lack a thin layer's confinement, though a monolayer's are those of the lone sheet. A crystal's have r²SCAN's shift from spin–orbit coupling, which nothing else has, and a glass's lie in the tails of its bands. No energy has vibrations or temperature.", "known_errors": "Against 10 measured activation energies of H₂'s reaction with dangling bonds and of the H's loss, with zero-point terms, HSE06 was 0.35 eV off on average (16% of their size). That missed our marks, but beat predicting no change between like cases. The others' mean misses were: HISS 0.36 eV (17%), r²SCAN 0.39 eV (18%). At the Si and Ge of a channel, its barriers counted from H₂ in the gas were on average 0.33 eV too low (21%), and its energies to free an H atom 0.48 eV too high (18%). Some of the measured barriers count from H₂ dissolved in the oxide, which could move that first error by 0.1 eV (6%) either way. Those are all in Si, SiGe, SiC or SiO₂, and no other material's, passivant's or step's energy was checked. r²SCAN's anharmonic X–H stretches were on average 2.6% from 12 measured ones, some of them on free surfaces. That failed our check, as it did no better between like cases than predicting no change. Against 10 measured levels of dangling bonds at Si and SiC under SiO₂, HSE06 was 0.58 eV off on average (28% of the gap). That failed our check, as it did no better between like cases than predicting no change. On Si its +1/0 levels were on average 0.31 eV too low (28%), and its 0/−1 levels 0.13 eV too high (12%). On SiC those of a C adatom over a second-layer C, which may not be the measured centre, were 2.01 eV too high (62%). Against 46 measured levels of main-group defects in bulk crystals, placed in the middle of such stacks' channels, HSE06 gave a value for 43, and was 0.13 eV off on average (7% of the gap). That missed our marks, but beat predicting no change between like cases. Against 24 measured levels of transition metals placed likewise, HSE06 was 0.18 eV off on average (13% of the gap). That passed our check. Against 9 measured levels in insulators, which are less surely assigned, HSE06 gave a value for 7, and was 0.54 eV off on average (8% of the insulator's calculated gap), mostly too low. That missed our marks, but beat predicting no change between like cases. Against 36 measured valence offsets at insulators, HSE06 was 0.73 eV off on average (36% of their size), mostly too low. That missed our marks, but beat predicting no change between like cases. HSE06's isotropic hyperfine couplings were a median of 22% from 9 measured ones. That missed our marks, but beat predicting no change between like cases. This stack's HSE06 barrier for holes from amorphous InGaZnO₄ into amorphous SiO₂, as a mean over its interfaces, is 0.81 eV (51%) under one laboratory's measurement. A 4×4 k-mesh moved r²SCAN's formation energies of seven defects by up to 0.03 eV (about 1%) in a stack on Si that is 12 Å wide, and a Si vacancy's by 0.18 eV (about 5%) in one of 11 Å. The search for forms had one round unless the method says two, and it can miss a lower one, above all in a glass. After one round, a harder search put some charge over 0.1 eV lower in r²SCAN in 18 of 70 random defects, by 0.55 eV on average (19% of those formation energies) and up to 1.3. After two, a third round did so in 8 of 50 others, by 0.47 eV on average (23% of those formation energies) and up to 1.0. A state with fewer than two unpaired electrons had our DFT code's light search for lower electronic states, and its standard one lowered none of 180 such states. In 139 defects, VASP's r²SCAN levels on the same structures differed by 0.02 eV on average (0.8% of the first layer's HSE06 gap). In 73 cases drawn at random, a wider search from another seed found a passivated form over 0.1 eV lower in r²SCAN for 21, by up to 3.44 eV (74% of its binding energy). In 69 cases, VASP's r²SCAN binding energy on the same structures differed by 0.03 eV on average (0.5%).", "notes": ["In HSE06's charge +6 the passivant has left the vacancy's neighbours, and bonds only to O123, O202 and O107. That charge's energies and levels are those of the open vacancy with the passivant beside it.", "Bare: No vacancy was annealed. An ionic glass can close up around an ionised one, so charge +2 may reach lower forms, which would raise its levels. In two bulk cells of amorphous IGZO, anneals gained 0.5 to 0.9 eV, though much of that may have been the glass's own ageing.", "Bare: A level within about 1 eV of an edge of amorphous InGaZnO₄ may be that of a carrier which the glass traps by itself, beside the defect.", "Bare: At a level outside the gap of amorphous InGaZnO₄, one of the two charges would in time give its carrier to those bands. It stays at the defect here, since this thin cell's gap is wider or its own atoms hold it.", "With the passivant: In HSE06 these atoms have left their sites in the clean stack, by up to 2.5 Å: in charge +6 and +3, In30; in charge +4, Se246 and In30. The energies and levels of such a charge include that rearrangement.", "With the passivant: In charge +2 the atoms ended in different forms in HSE06 and r²SCAN, so part of their difference is one of structure.", "With the passivant: In HSE06's charge +6 the stack has rebonded well beyond the defect, and an atom over 5 Å away has moved by over 1 Å. Its energy and levels include that rearrangement.", "With the passivant: In HSE06 the far atoms' potential fits the model of charge +6 poorly, so its correction is less sure.", "With the passivant: A level within about 1 eV of an edge of amorphous InGaZnO₄ may be that of a carrier which the glass traps by itself, beside the defect."], "conventions": "Edges, levels and orbitals count from each functional's own valence edge of amorphous InGaZnO₄, where that layer comes nearest to the bare defect. A built-in field makes that edge vary with depth, which moves any energy that changes the charge. A binding energy is what it takes to remove the passivant, and a reaction energy is negative where passivation gives energy off. A solid element has its r²SCAN structure, a dense k-mesh, and no spin unless it's Cr, Mn, Fe, Co or Ni. An energy at an edge or at mid-gap has the Fermi level there in amorphous InGaZnO₄, and each defect in its lowest held charge. Atoms keep their numbers in the clean stack, added ones follow those, and z runs across the layers. Each near atom is at its periodic image nearest the defect, so a bond may cross the cell's edge. An IAO charge is an atom's charge in our DFT code's intrinsic atomic orbitals.", "band_edges_eV": {"HSE06": {"amorphous InGaZnO₄": {"valence": 0.0, "conduction": 2.62}, "amorphous SiO₂": {"valence": -0.38, "conduction": 7.1}}, "HISS": {"amorphous InGaZnO₄": {"valence": 0.0, "conduction": 3.55}, "amorphous SiO₂": {"valence": -0.5, "conduction": 8.04}}, "TASK": {"amorphous InGaZnO₄": {"valence": 0.0, "conduction": 2.47}, "amorphous SiO₂": {"valence": -0.57, "conduction": 7.92}}, "r²SCAN": {"amorphous InGaZnO₄": {"valence": 0.0, "conduction": 1.51}, "amorphous SiO₂": {"valence": -0.39, "conduction": 5.97}}}, "binding_energy_eV": {"against a free Se atom": {"with both in charge +2": {"r²SCAN": 1.66}, "with both in charge +1": {"HSE06": 2.86, "HISS": 2.93, "r²SCAN": 3.18}, "with both in charge 0": {"HSE06": 3.76, "HISS": 3.95, "r²SCAN": 4.04}, "at mid-gap": {"HSE06": 1.59, "r²SCAN": 1.66}, "at the conduction edge": {"HSE06": 2.62, "HISS": 3.32, "r²SCAN": 2.63}}}, "reaction_energy_at_mid-gap_eV": {"exchanging atoms with trigonal Se": {"HSE06": 0.8, "r²SCAN": 0.86}, "from H₂Se, giving off H₂": {"HSE06": 0.78, "r²SCAN": 0.7}}, "effect on the gap of amorphous InGaZnO₄": {"bare, it has the charge +2 across the gap, as a fixed charge or an ionised donor; with the passivant, it has a deep level in the gap, but in charge +6 the passivant has left the vacancy, though the search didn't reach charge +8, which may be lower": ["HSE06", "HISS", "r²SCAN"], "bare, it has a deep level in the gap; with the passivant, it has a deep level in the gap, but in charge +6 the passivant has left the vacancy, though the search didn't reach charge +8, which may be lower": ["TASK"]}, "lowest_held_charges_as_the_Fermi_level_rises_through_that_gap": {"bare": {"HSE06": ["+2"], "HISS": ["+2"], "TASK": ["+2", "0"], "r²SCAN": ["+2"]}}, "charge_transition_levels_eV": {"bare": {"+2/+1, which are never the lowest together in HSE06": {"HSE06": 3.78, "HISS": 4.48, "TASK": 2.68, "r²SCAN": 2.68}, "+2/0": {"HSE06": 3.19, "HISS": 3.87, "TASK": 2.14, "r²SCAN": 2.21}, "+1/0, which are never the lowest together in HSE06": {"HSE06": 2.61, "HISS": 3.26, "TASK": 1.6, "r²SCAN": 1.75}}, "passivated": {"+2/+1, which are never the lowest together in HSE06": {"HSE06": 2.19, "HISS": 2.72, "TASK": 1.13, "r²SCAN": 1.17}, "+2/0": {"HSE06": 1.94, "HISS": 2.48, "TASK": 0.9, "r²SCAN": 1.03}, "+1/0, which are never the lowest together in HSE06": {"HSE06": 1.7, "TASK": 0.66, "r²SCAN": 0.88}}}, "agreement_of_the_functionals": {"spread_of_the_binding_energy_at_mid-gap": "0.21 eV, or 13% of HSE06's binding energy", "all_give_the_reaction_with_the_elements_one_sign": true}, "bare_at_mid-gap_in_HSE06": [{"charge": "+2", "net_spin_moment_mu_B": 0, "atoms": [{"atom": "Si147", "bonds_angstrom": {"O135": 1.607, "O66": 1.618, "O223": 1.631, "O243": 1.771}, "bond_angles_degrees": [96.2, 102.3, 109.0, 112.5, 112.9, 123.3], "iao_charge": 1.77, "iao_charge_in_the_clean_stack": 1.73}, {"atom": "Ga11", "bonds_angstrom": {"O61": 1.774, "O65": 1.829, "O205": 1.882, "O178": 1.891}, "bond_angles_degrees": [84.7, 99.3, 101.3, 113.4, 122.8, 127.5], "iao_charge": 1.08, "iao_charge_in_the_clean_stack": 1.05}, {"atom": "In30", "bonds_angstrom": {"O107": 1.97, "O127": 2.071, "O184": 2.163, "O202": 2.218, "O123": 2.385}, "iao_charge": 1.35, "iao_charge_in_the_clean_stack": 1.3}, {"atom": "In25", "bonds_angstrom": {"O83": 2.051, "O202": 2.059, "O188": 2.107, "O123": 2.155, "O203": 2.158}, "iao_charge": 1.21, "iao_charge_in_the_clean_stack": 1.19}, {"atom": "O184", "bonds_angstrom": {"Si151": 1.637, "Zn52": 1.978, "In30": 2.163}, "bond_angles_degrees": [109.7, 121.4, 127.6], "iao_charge": -0.99, "iao_charge_in_the_clean_stack": -1.01}, {"atom": "Zn53", "bonds_angstrom": {"O207": 1.951, "O83": 1.974, "O85": 1.982, "O123": 2.112}, "bond_angles_degrees": [88.7, 97.7, 104.1, 111.2, 112.2, 131.4], "iao_charge": 1.53, "iao_charge_in_the_clean_stack": 1.53}, {"atom": "O243", "bonds_angstrom": {"Si174": 1.664, "Si147": 1.771, "In36": 2.469}, "bond_angles_degrees": [90.5, 125.5, 132.2], "iao_charge": -0.91, "iao_charge_in_the_clean_stack": -1.0}, {"atom": "Zn54", "bonds_angstrom": {"O62": 1.964, "O205": 2.034, "O224": 2.047, "O108": 2.141}, "bond_angles_degrees": [78.1, 102.4, 106.3, 115.2, 120.8, 131.8], "iao_charge": 1.52, "iao_charge_in_the_clean_stack": 1.52}], "distances_across_the_defect_angstrom": {"Si147–Ga11": 4.73, "Ga11–In30": 5.05, "Si147–In30": 5.31}, "new_bonds_angstrom": {"In30–O184": 2.16, "Zn53–O123": 2.11, "Zn54–O108": 2.14, "Si147–O243": 1.77}, "broken_bonds_angstrom": {"In25–O184": 2.84, "Zn53–O243": 2.49, "Zn54–O61": 3.43}, "largest_move_of_a_host_atom_angstrom": {"within 5 Å": 1.35, "beyond": 0.76}, "included_correction_for_periodic_images_eV": 0.21}], "passivated_in_HSE06": [{"charge": "+6", "net_spin_moment_mu_B": 0, "atoms": [{"atom": "Se246", "bonds_angstrom": {"O123": 1.671, "O202": 1.708, "O107": 1.88}, "bond_angles_degrees": [94.9, 97.3, 97.5], "iao_charge": 1.77}, {"atom": "Ga1", "bonds_angstrom": {"O67": 1.838, "O241": 1.85, "O65": 1.888, "O245": 1.912}, "bond_angles_degrees": [85.6, 88.1, 98.8, 109.4, 135.9, 150.1], "iao_charge": 1.18, "iao_charge_in_the_clean_stack": 1.12}, {"atom": "O194", "bonds_angstrom": {"Si149": 1.59, "Zn56": 1.887}, "bond_angles_degrees": [117.0], "iao_charge": -1.07, "iao_charge_in_the_clean_stack": -0.96}, {"atom": "Ga4", "bonds_angstrom": {"O74": 1.819, "O237": 1.828, "O121": 1.831, "O234": 1.894}, "bond_angles_degrees": [88.2, 94.1, 107.7, 114.0, 123.9, 132.3], "iao_charge": 1.07, "iao_charge_in_the_clean_stack": 1.07}, {"atom": "O79", "bonds_angstrom": {"Ga9": 1.798, "In32": 2.024, "In26": 2.085}, "bond_angles_degrees": [103.2, 117.5, 130.8], "iao_charge": -0.81, "iao_charge_in_the_clean_stack": -0.79}, {"atom": "Ga5", "bonds_angstrom": {"O221": 1.85, "O69": 1.897, "O224": 1.919, "O89": 1.998, "O72": 2.208}, "iao_charge": 1.08, "iao_charge_in_the_clean_stack": 1.07}, {"atom": "O203", "bonds_angstrom": {"Ga9": 1.857, "Zn49": 1.946, "In25": 2.048}, "bond_angles_degrees": [86.2, 120.9, 145.3], "iao_charge": -0.96, "iao_charge_in_the_clean_stack": -0.91}, {"atom": "Ga9", "bonds_angstrom": {"O79": 1.798, "O203": 1.857, "O121": 1.862, "O188": 1.908}, "bond_angles_degrees": [98.4, 98.5, 104.1, 105.8, 108.3, 138.8], "iao_charge": 1.1, "iao_charge_in_the_clean_stack": 1.08}], "new_bonds_angstrom": {"Ga5–O89": 2.0, "Ga6–O213": 2.09, "Ga10–O218": 2.0, "Ga13–O74": 1.93, "In25–O221": 2.14, "In28–O212": 2.29, "In29–O211": 2.17, "In30–O86": 2.1, "In30–O184": 2.06, "Zn49–O224": 2.22, "Zn51–O103": 2.25, "Zn52–O188": 2.17, "Zn54–O108": 2.12, "O107–Se246": 1.88, "O116–Si147": 1.94, "O123–Se246": 1.67, "O202–Se246": 1.71}, "broken_bonds_angstrom": {"Ga1–O194": 3.09, "Ga4–O79": 3.11, "Ga5–O203": 3.07, "Ga9–O221": 2.7, "Ga10–O74": 2.63, "Ga13–O121": 2.42, "In25–O123": 2.54, "In25–O184": 3.86, "In25–O202": 3.18, "In27–O221": 2.87, "In28–O223": 3.1, "In29–O119": 3.98, "In29–O122": 3.28, "In30–O123": 3.84, "In30–O202": 2.87, "In34–O103": 3.06, "Zn54–O61": 3.64, "Zn56–O105": 3.07, "Zn59–O117": 2.55}, "largest_move_of_a_host_atom_angstrom": {"within 5 Å": 2.52, "beyond": 1.28}, "localised_orbitals": [{"eV": 3.17, "spin": "both", "filling": 0.0, "share_on_the_near_atoms": 0.73, "largest_shares": {"In30": 0.22, "Se246": 0.21, "O107": 0.11, "O86": 0.06}}], "included_correction_for_periodic_images_eV": 1.69}, {"charge": "+4", "net_spin_moment_mu_B": 0, "atoms": [{"atom": "Se246", "bonds_angstrom": {"O123": 1.755, "O194": 1.945, "O202": 2.256, "In30": 2.759}, "bond_angles_degrees": [78.4, 80.7, 92.2, 93.2, 104.6, 167.0], "iao_charge": 0.96}, {"atom": "Ga1", "bonds_angstrom": {"O67": 1.84, "O241": 1.855, "O65": 1.856, "O245": 1.881}, "bond_angles_degrees": [84.7, 88.0, 105.0, 112.4, 133.0, 142.0], "iao_charge": 1.15, "iao_charge_in_the_clean_stack": 1.12}, {"atom": "O194", "bonds_angstrom": {"Si149": 1.705, "Se246": 1.945, "Zn56": 1.99}, "bond_angles_degrees": [109.6, 119.7, 122.0], "iao_charge": -0.94, "iao_charge_in_the_clean_stack": -0.96}, {"atom": "In25", "bonds_angstrom": {"O83": 2.022, "O203": 2.064, "O202": 2.087, "O188": 2.115, "O123": 2.312}, "iao_charge": 1.23, "iao_charge_in_the_clean_stack": 1.19}, {"atom": "O184", "bonds_angstrom": {"Si151": 1.655, "Zn52": 2.028, "In30": 2.161}, "bond_angles_degrees": [113.7, 116.3, 119.4], "iao_charge": -0.98, "iao_charge_in_the_clean_stack": -1.01}, {"atom": "In28", "bonds_angstrom": {"O131": 1.999, "O136": 2.131, "O196": 2.132, "O207": 2.141, "O212": 2.327}, "iao_charge": 1.32, "iao_charge_in_the_clean_stack": 1.3}, {"atom": "O223", "bonds_angstrom": {"Si147": 1.598, "Zn41": 1.943}, "bond_angles_degrees": [120.7], "iao_charge": -1.06, "iao_charge_in_the_clean_stack": -1.01}, {"atom": "In30", "bonds_angstrom": {"O107": 1.99, "O127": 2.011, "O184": 2.161, "O86": 2.234, "Se246": 2.759}, "iao_charge": 1.2, "iao_charge_in_the_clean_stack": 1.3}], "new_bonds_angstrom": {"Ga9–O231": 2.11, "In26–O234": 2.41, "In28–O212": 2.33, "In30–O86": 2.23, "In30–O184": 2.16, "In30–Se246": 2.76, "Zn49–O61": 2.26, "Zn54–O108": 2.22, "O116–Si147": 1.91, "O123–Se246": 1.75, "O194–Se246": 1.95, "O202–Se246": 2.26}, "broken_bonds_angstrom": {"Ga1–O194": 3.71, "In25–O184": 3.11, "In28–O223": 2.98, "In30–O123": 3.62, "In30–O202": 3.19, "Zn49–O178": 2.79, "Zn54–O61": 3.01, "Zn56–O105": 2.82}, "largest_move_of_a_host_atom_angstrom": {"within 5 Å": 2.21, "beyond": 0.77}, "localised_orbitals": [{"eV": -0.73, "spin": "both", "filling": 1.0, "share_on_the_near_atoms": 0.8, "largest_shares": {"Se246": 0.42, "O123": 0.1}}, {"eV": 4.24, "spin": "both", "filling": 0.0, "largest_shares": {"Se246": 0.21, "O194": 0.08, "O202": 0.06}}], "included_correction_for_periodic_images_eV": 1.18, "near_atoms_angstrom": {"Se246": [1.33, -0.76, 0.4], "Ga11": [-0.2, -2.18], "O194": [2.15, 1.35], "O61": [1.13, 0.2, -2.55], "O178": [-1.71, 0.31], "O202": [0.81, -2.74, -0.54], "O135": [-1.57, 0.01, 2.5], "O123": [2.76, -0.99, -0.59], "O65": [-0.36, 2.79, -1.03], "Zn41": [-2.55, -1.17, -1.36], "Si147": [-2.85, -0.02, 1.49], "O223": [-2.88, -1.32, 0.55], "O66": [-3.12, 1.33, 0.66], "Ga14": [2.89, 0.22, -2.11], "In30": [1.67, -2.49, 2.52], "Ga1": [0.57, 3.87, 0.15], "O127": [0.06, -3.48, 1.84], "Zn56": [3.39, 2.0, 0.45], "Si149": [2.59, 0.56, 2.98], "O241": [-0.85, 3.72, 1.32], "O107": [2.17, -0.85, 3.54], "In25": [2.61, -3.09, -1.53], "O67": [2.39, 3.62, 0.03], "O203": [1.7, -2.49, -3.28], "O136": [-1.37, -4.31, -0.25], "O184": [3.22, -3.58, 1.49], "O245": [1.0, -5.29, 0.14], "In28": [-3.22, -4.26, 0.82], "O131": [-2.85, -3.86, 2.74], "O83": [4.63, -3.22, -1.48], "O212": [-3.75, 4.48, 0.68], "O196": [-3.82, -4.3, -1.23], "O86": [1.35, -3.83, 4.28], "O207": [-5.08, -3.22, 0.95], "Si151": [4.75, -3.26, 2.04], "O188": [2.66, -5.05, -2.32], "Zn52": [2.86, -5.48, 0.88]}}, {"charge": "+3", "net_spin_moment_mu_B": 1, "atoms": [{"atom": "Se246", "bonds_angstrom": {"O178": 1.744, "Si147": 2.335}, "bond_angles_degrees": [89.7], "iao_charge": 0.66}, {"atom": "Ga4", "bonds_angstrom": {"O121": 1.823, "O237": 1.83, "O234": 1.863, "O74": 1.867}, "bond_angles_degrees": [90.0, 90.6, 103.3, 113.9, 126.6, 131.3], "iao_charge": 1.09, "iao_charge_in_the_clean_stack": 1.07}, {"atom": "O79", "bonds_angstrom": {"Ga9": 1.982, "In32": 2.077, "In26": 2.188}, "bond_angles_degrees": [95.9, 128.2, 133.5], "iao_charge": -0.79, "iao_charge_in_the_clean_stack": -0.79}, {"atom": "Ga11", "bonds_angstrom": {"O61": 1.803, "O65": 1.832, "O128": 1.87, "O205": 1.89}, "bond_angles_degrees": [99.8, 104.8, 105.3, 107.0, 110.1, 126.5], "iao_charge": 1.06, "iao_charge_in_the_clean_stack": 1.05}, {"atom": "O178", "bonds_angstrom": {"Se246": 1.744, "Zn49": 1.976}, "bond_angles_degrees": [109.4], "iao_charge": -0.91, "iao_charge_in_the_clean_stack": -1.03}, {"atom": "Ga17", "bonds_angstrom": {"O140": 1.779, "O189": 1.806, "O181": 1.863, "O108": 1.866}, "bond_angles_degrees": [89.7, 102.5, 104.1, 115.1, 120.7, 122.6], "iao_charge": 1.08, "iao_charge_in_the_clean_stack": 1.08}, {"atom": "O114", "bonds_angstrom": {"Zn50": 1.98, "In24": 2.095, "In31": 2.168, "In32": 2.191}, "bond_angles_degrees": [94.1, 96.4, 96.5, 98.2, 105.7, 154.5], "iao_charge": -0.95, "iao_charge_in_the_clean_stack": -0.94}, {"atom": "In24", "bonds_angstrom": {"O114": 2.095, "O208": 2.105, "O209": 2.115, "O108": 2.19, "O205": 2.235}, "iao_charge": 1.23, "iao_charge_in_the_clean_stack": 1.21}], "new_bonds_angstrom": {"Ga11–O128": 1.87, "In26–O202": 2.3, "In30–O184": 2.14, "In30–O244": 2.33, "In32–O114": 2.19, "Zn41–O196": 2.17, "Zn49–O61": 2.28, "Si147–Se246": 2.33, "O178–Se246": 1.74}, "broken_bonds_angstrom": {"Ga4–O79": 2.47, "Ga11–O178": 3.09, "Ga17–O114": 3.04, "In24–O178": 3.52, "In25–O184": 2.96, "In26–O196": 2.59, "In30–O202": 3.3, "In32–O128": 3.07, "Zn41–O178": 2.35, "Zn49–O100": 2.95, "Zn50–O78": 2.65, "Zn54–O61": 3.18, "Zn60–O62": 2.91}, "largest_move_of_a_host_atom_angstrom": {"within 5 Å": 1.39, "beyond": 0.9}, "hirshfeld_spins": {"Se246": 0.62, "O178": 0.2}, "hyperfine_couplings_MHz": [{"atom": "Se246", "isotope": "Se-77", "isotropic": -45.3, "principal_values": [-416.5, -394.5, 675.3]}, {"atom": "O178", "isotope": "O-17", "isotropic": -22.5, "principal_values": [-99.3, 14.4, 17.3]}, {"atom": "O65", "isotope": "O-17", "isotropic": -16.0, "principal_values": [-30.0, -9.1, -8.9]}, {"atom": "Si147", "isotope": "Si-29", "isotropic": 16.3, "principal_values": [15.8, 15.9, 17.3]}], "localised_orbitals": [{"eV": -0.52, "spin": "up", "filling": 1.0, "share_on_the_near_atoms": 0.8, "largest_shares": {"Se246": 0.3, "O178": 0.13, "Si147": 0.06, "O66": 0.06}}, {"spin": "down", "filling": 1.0, "share_on_the_near_atoms": 0.89, "largest_shares": {"Se246": 0.35, "O178": 0.14, "Si147": 0.08, "O223": 0.06}}, {"eV": -0.23, "spin": "up", "filling": 1.0, "share_on_the_near_atoms": 0.93, "largest_shares": {"Se246": 0.5, "O178": 0.17}}, {"eV": 2.17, "spin": "down", "filling": 0.0, "share_on_the_near_atoms": 0.96, "largest_shares": {"Se246": 0.59, "O178": 0.19}}], "included_correction_for_periodic_images_eV": 0.16}, {"charge": "+2", "net_spin_moment_mu_B": 0, "atoms": [{"atom": "Se246", "bonds_angstrom": {"O178": 1.866, "Si147": 2.292, "In30": 2.888}, "bond_angles_degrees": [88.3, 112.2, 123.9], "iao_charge": 0.26}, {"atom": "Ga11", "bonds_angstrom": {"O61": 1.793, "O65": 1.825, "O205": 1.897, "O128": 1.923}, "bond_angles_degrees": [95.0, 102.0, 102.2, 103.6, 104.2, 141.0], "iao_charge": 1.04, "iao_charge_in_the_clean_stack": 1.05}, {"atom": "O178", "bonds_angstrom": {"Se246": 1.866, "Zn49": 1.947, "Zn41": 2.012}, "bond_angles_degrees": [99.1, 102.8, 115.4], "iao_charge": -1.03, "iao_charge_in_the_clean_stack": -1.03}, {"atom": "Ga17", "bonds_angstrom": {"O140": 1.783, "O189": 1.803, "O108": 1.847, "O181": 1.874}, "bond_angles_degrees": [89.3, 102.5, 105.1, 113.7, 120.6, 122.8], "iao_charge": 1.09, "iao_charge_in_the_clean_stack": 1.08}, {"atom": "O114", "bonds_angstrom": {"Zn50": 1.973, "In24": 2.091, "In31": 2.151, "In32": 2.244}, "bond_angles_degrees": [93.6, 95.1, 96.4, 99.3, 104.4, 156.6], "iao_charge": -0.95, "iao_charge_in_the_clean_stack": -0.94}, {"atom": "In24", "bonds_angstrom": {"O114": 2.091, "O208": 2.111, "O209": 2.111, "O108": 2.154, "O205": 2.216}, "iao_charge": 1.22, "iao_charge_in_the_clean_stack": 1.21}, {"atom": "In25", "bonds_angstrom": {"O83": 2.046, "O188": 2.086, "O202": 2.108, "O203": 2.134, "O123": 2.164}, "iao_charge": 1.19, "iao_charge_in_the_clean_stack": 1.19}, {"atom": "O184", "bonds_angstrom": {"Si151": 1.641, "Zn52": 1.957, "In30": 2.245}, "bond_angles_degrees": [104.9, 115.7, 133.9], "iao_charge": -0.99, "iao_charge_in_the_clean_stack": -1.01}], "new_bonds_angstrom": {"Ga9–O231": 2.1, "Ga11–O128": 1.92, "In30–O184": 2.25, "In30–Se246": 2.89, "Si147–Se246": 2.29, "O178–Se246": 1.87}, "broken_bonds_angstrom": {"Ga11–O178": 2.86, "Ga17–O114": 2.98, "In24–O178": 3.46, "In25–O184": 2.72, "In30–O202": 2.72, "In32–O128": 2.92, "Zn49–O100": 3.27, "Zn50–O78": 2.56, "Zn54–O61": 2.91, "Zn60–O62": 2.84}, "largest_move_of_a_host_atom_angstrom": {"within 5 Å": 1.28, "beyond": 0.79}, "localised_orbitals": [{"eV": -0.21, "spin": "both", "filling": 1.0, "share_on_the_near_atoms": 0.88, "largest_shares": {"O178": 0.12, "Si147": 0.09, "O107": 0.06}}, {"eV": 0.91, "spin": "both", "filling": 1.0, "share_on_the_near_atoms": 0.92, "largest_shares": {"Se246": 0.56, "O178": 0.15}}], "included_correction_for_periodic_images_eV": 0.02}, {"charge": "+1", "net_spin_moment_mu_B": 1, "atoms": [{"atom": "Se246", "bonds_angstrom": {"Si147": 2.313, "Ga11": 2.516, "In30": 2.823}, "bond_angles_degrees": [108.3, 115.1, 135.6], "iao_charge": 0.02}, {"atom": "In25", "bonds_angstrom": {"O83": 2.044, "O123": 2.114, "O188": 2.127, "O203": 2.17}, "iao_charge": 1.2, "iao_charge_in_the_clean_stack": 1.19}, {"atom": "O184", "bonds_angstrom": {"Si151": 1.642, "Zn52": 1.973, "In30": 2.188}, "bond_angles_degrees": [108.6, 121.1, 127.6], "iao_charge": -0.99, "iao_charge_in_the_clean_stack": -1.01}], "new_bonds_angstrom": {"Ga11–Se246": 2.52, "In30–O184": 2.19, "In30–Se246": 2.82, "Si147–Se246": 2.31}, "broken_bonds_angstrom": {"In25–O184": 2.79}, "largest_move_of_a_host_atom_angstrom": {"within 5 Å": 1.07, "beyond": 0.24}, "hirshfeld_spins": {"O107": 0.14}, "hyperfine_couplings_MHz": [{"atom": "Se246", "isotope": "Se-77", "isotropic": 131.5, "principal_values": [-231.0, -228.7, 854.1]}, {"atom": "O107", "isotope": "O-17", "isotropic": -57.4, "principal_values": [-107.1, -32.8, -32.2]}, {"atom": "O178", "isotope": "O-17", "isotropic": -43.3, "principal_values": [-69.5, -30.4, -30.0]}, {"atom": "Ga11", "isotope": "Ga-69", "isotropic": -27.4, "principal_values": [-31.4, -29.8, -21.0]}], "localised_orbitals": [{"eV": -0.17, "spin": "up", "filling": 1.0, "share_on_the_near_atoms": 0.7, "largest_shares": {"Se246": 0.44, "O127": 0.16}}, {"eV": 0.14, "spin": "down", "filling": 1.0, "largest_shares": {"Se246": 0.49}}, {"eV": 0.24, "spin": "up", "filling": 1.0, "share_on_the_near_atoms": 0.9, "largest_shares": {"Se246": 0.45, "O107": 0.19, "O178": 0.12}}, {"eV": 2.4, "spin": "down", "filling": 0.0, "share_on_the_near_atoms": 0.92, "largest_shares": {"Se246": 0.56, "O107": 0.13}}], "included_correction_for_periodic_images_eV": 0.05}, {"charge": "0", "net_spin_moment_mu_B": 0, "atoms": [{"atom": "Se246", "bonds_angstrom": {"Si147": 2.256, "Ga11": 2.394, "In30": 2.702}, "bond_angles_degrees": [109.5, 111.5, 136.3], "iao_charge": -0.33}, {"atom": "In25", "bonds_angstrom": {"O83": 2.049, "O123": 2.103, "O188": 2.139, "O203": 2.208}, "iao_charge": 1.19, "iao_charge_in_the_clean_stack": 1.19}, {"atom": "O184", "bonds_angstrom": {"Si151": 1.645, "Zn52": 2.0, "In30": 2.317}, "bond_angles_degrees": [110.7, 117.6, 127.9], "iao_charge": -0.99, "iao_charge_in_the_clean_stack": -1.01}], "new_bonds_angstrom": {"Ga11–Se246": 2.39, "In30–O184": 2.32, "In30–Se246": 2.7, "Si147–Se246": 2.26}, "broken_bonds_angstrom": {"In25–O184": 2.64}, "largest_move_of_a_host_atom_angstrom": {"within 5 Å": 0.85, "beyond": 0.23}, "localised_orbitals": [{"eV": 0.51, "spin": "both", "filling": 1.0, "largest_shares": {"Se246": 0.4, "O107": 0.11, "O65": 0.07}}, {"eV": 1.26, "spin": "both", "filling": 1.0, "share_on_the_near_atoms": 0.94, "largest_shares": {"Se246": 0.64}}], "included_correction_for_periodic_images_eV": 0.0}], "higher_forms_with_the_passivant": {"charge +6": {"r²SCAN": [{"eV_higher": 0.04, "net_spin_moment_mu_B": 0, "new_bonds_angstrom": {"Ga9–O231": 1.9, "Ga14–O203": 1.93, "In25–O221": 2.21, "In26–O234": 2.29, "In29–O211": 2.17, "In30–O86": 2.14, "In30–O184": 2.09, "In30–O190": 2.41, "Zn49–O202": 2.21, "Zn51–O103": 2.23, "Zn54–O108": 2.12, "O107–Se246": 2.25, "O116–Si147": 1.88, "O123–Se246": 1.68, "O194–Se246": 1.85}, "broken_bonds_angstrom": {"Ga1–O194": 3.39, "Ga2–O100": 2.75, "Ga9–O203": 3.96, "In22–O66": 2.87, "In25–O123": 2.81, "In25–O184": 3.77, "In26–O79": 2.84, "In27–O221": 3.16, "In29–O119": 3.98, "In29–O122": 3.37, "In30–O123": 3.44, "In30–O202": 4.18, "In34–O103": 2.99, "Zn54–O61": 4.59, "Zn56–O105": 3.11, "Zn59–O117": 2.54, "Zn60–O68": 2.42}}, {"eV_higher": 0.83, "net_spin_moment_mu_B": 0, "new_bonds_angstrom": {"Ga5–O89": 2.11, "In29–O211": 2.21, "In30–O86": 2.2, "In30–O184": 2.13, "In30–O190": 2.39, "Zn49–O224": 2.28, "Zn51–O103": 2.27, "Zn54–O108": 2.1, "O61–Se246": 1.89, "O107–Se246": 2.16, "O116–Si147": 1.92, "O123–Se246": 1.69, "O194–Se246": 1.85}, "broken_bonds_angstrom": {"Ga1–O194": 3.16, "Ga4–O79": 2.65, "Ga5–O203": 2.85, "In22–O66": 2.6, "In24–O178": 2.52, "In25–O184": 3.03, "In29–O119": 3.94, "In29–O122": 3.09, "In30–O123": 3.7, "In34–O103": 2.89, "Zn54–O61": 4.18, "Zn56–O105": 3.04}}]}, "charge +4": {"r²SCAN": [{"eV_higher": 0.24, "net_spin_moment_mu_B": 0, "new_bonds_angstrom": {"Ga9–O231": 2.11, "Ga11–O128": 1.88, "In28–O212": 2.31, "In30–O184": 2.18, "In30–O244": 2.32, "In32–O114": 2.25, "Zn49–O202": 2.22, "Zn54–O108": 2.27, "O65–Se246": 1.87, "Si147–Se246": 2.46, "O178–Se246": 1.76}, "broken_bonds_angstrom": {"Ga11–O178": 2.76, "Ga17–O114": 3.19, "Ga20–O242": 2.94, "In22–O65": 2.63, "In24–O178": 3.54, "In25–O184": 2.76, "In28–O223": 2.93, "In30–O202": 3.13, "Zn44–O89": 2.57, "Zn49–O100": 3.18, "Zn50–O220": 3.25, "Zn54–O61": 3.22}}, {"eV_higher": 0.35, "net_spin_moment_mu_B": 0, "new_bonds_angstrom": {"Ga9–O231": 2.1, "Ga10–O218": 2.29, "Ga11–O128": 1.85, "In28–O212": 2.33, "In30–O184": 2.17, "In30–O244": 2.34, "In32–O114": 2.23, "Zn49–O202": 2.27, "Zn54–O108": 2.22, "O65–Se246": 1.9, "Si147–Se246": 2.47, "O178–Se246": 1.75}, "broken_bonds_angstrom": {"Ga4–O79": 2.57, "Ga11–O178": 2.83, "Ga17–O114": 3.07, "Ga20–O242": 2.98, "In22–O65": 2.54, "In24–O178": 3.57, "In25–O184": 2.78, "In28–O223": 2.89, "In30–O202": 3.1, "In32–O128": 2.67, "Zn44–O89": 2.67, "Zn49–O100": 3.24, "Zn50–O78": 2.47, "Zn54–O61": 3.29}}, {"eV_higher": 0.72, "net_spin_moment_mu_B": 0, "new_bonds_angstrom": {"Ga9–O128": 2.06, "Ga9–O231": 1.94, "Ga11–O123": 2.06, "Ga14–O203": 2.09, "In25–O221": 2.32, "In26–O234": 2.33, "In28–O212": 2.29, "In30–O86": 2.21, "In30–O184": 2.09, "In37–O130": 2.18, "Zn52–O188": 2.18, "O116–Si147": 1.9, "O123–Se246": 1.75, "O194–Se246": 1.89}, "broken_bonds_angstrom": {"Ga1–O194": 3.41, "Ga9–O121": 2.54, "Ga9–O203": 3.75, "In22–O220": 2.74, "In25–O123": 3.79, "In25–O184": 3.45, "In26–O79": 2.87, "In27–O221": 3.06, "In28–O223": 3.04, "In30–O123": 4.6, "In30–O202": 3.52, "In34–O103": 2.82, "Zn56–O105": 2.97}}, {"eV_higher": 0.88, "net_spin_moment_mu_B": 0, "new_bonds_angstrom": {"Ga9–O231": 2.22, "In26–O234": 2.46, "In28–O212": 2.39, "In30–O86": 2.25, "In30–O184": 2.15, "In30–O190": 2.45, "Zn54–O108": 2.16, "O107–Se246": 1.97, "O116–Si147": 1.99, "O123–Se246": 1.8}, "broken_bonds_angstrom": {"In22–O66": 2.92, "In25–O184": 2.93, "In30–O123": 3.49, "In30–O202": 3.43, "Zn44–O89": 2.61, "Zn49–O178": 2.67, "Zn56–O105": 2.72}}, {"eV_higher": 1.21, "net_spin_moment_mu_B": 0, "new_bonds_angstrom": {"Ga9–O231": 2.13, "In26–O234": 2.41, "In28–O212": 2.3, "In30–O86": 2.21, "In30–O184": 2.19, "In30–O194": 2.2, "Zn54–O108": 2.19, "Zn56–Se246": 2.6, "O116–Si147": 1.92, "O194–Se246": 1.82}, "broken_bonds_angstrom": {"Ga1–O194": 4.86, "Ga2–O100": 2.52, "In25–O184": 2.99, "In28–O223": 2.97, "In30–O123": 3.8, "In30–O202": 3.76, "Zn44–O89": 2.59, "Zn49–O178": 3.08, "Zn54–O61": 3.44, "Zn56–O105": 2.8, "Zn56–O194": 3.27}}]}, "charge +3": {"r²SCAN": [{"eV_higher": 0.55, "net_spin_moment_mu_B": 1, "new_bonds_angstrom": {"Ga16–O68": 2.16, "In28–O212": 2.29, "In29–O211": 2.19, "In30–O184": 2.2, "In30–O244": 2.35, "In37–O214": 2.25, "In40–O224": 2.42, "Zn51–O103": 2.23, "Zn52–O188": 2.1, "Zn54–O108": 2.19, "O107–Se246": 2.2, "Si147–Se246": 2.42, "O178–Se246": 1.93}, "broken_bonds_angstrom": {"Ga2–O100": 2.64, "In24–O178": 3.4, "In28–O223": 2.82, "In29–O119": 4.02, "In29–O122": 3.29, "In34–O103": 2.85, "In37–O188": 2.74, "Zn54–O61": 3.1, "Zn59–O117": 2.57, "Zn60–O68": 2.6}}, {"eV_higher": 0.68, "net_spin_moment_mu_B": 1, "new_bonds_angstrom": {"Ga11–O128": 1.87, "In30–O184": 2.2, "In30–O244": 2.42, "In30–Se246": 2.88, "In32–O114": 2.22, "Zn41–O196": 2.01, "Zn49–O61": 2.1, "Zn49–O202": 2.13, "Zn53–O123": 2.13, "Zn54–O108": 2.29, "Si147–O178": 1.71, "O178–Se246": 1.84}, "broken_bonds_angstrom": {"Ga11–O178": 3.43, "Ga17–O114": 3.01, "Ga20–O242": 3.0, "In24–O178": 4.66, "In25–O184": 2.87, "In30–O202": 3.24, "In32–O128": 2.97, "Zn41–O178": 3.19, "Zn44–O89": 2.7, "Zn49–O100": 3.51, "Zn50–O78": 2.54, "Zn54–O61": 3.2, "Zn56–O105": 2.6, "Zn60–O62": 2.74}}, {"eV_higher": 1.09, "net_spin_moment_mu_B": 1, "new_bonds_angstrom": {"Ga10–O218": 2.28, "Ga16–O68": 2.08, "In28–O212": 2.31, "In30–O184": 2.11, "In30–O244": 2.35, "In37–O214": 2.37, "Zn51–O103": 2.17, "Zn54–O108": 2.16, "O107–Se246": 1.85, "Si147–Se246": 2.4}, "broken_bonds_angstrom": {"Ga4–O79": 3.21, "Ga9–O221": 2.39, "In25–O184": 3.01, "In27–O225": 3.04, "In28–O223": 3.0, "In34–O103": 2.8, "Zn56–O105": 2.73, "Zn60–O68": 2.66}}]}, "charge +2": {"HSE06": [{"eV_higher": 0.05, "net_spin_moment_mu_B": 0, "new_bonds_angstrom": {"Ga9–O231": 2.17, "In26–O234": 2.47, "In28–O212": 2.3, "In30–O244": 2.37, "O107–Se246": 2.19, "Si147–Se246": 2.35}, "broken_bonds_angstrom": {"Ga17–O114": 2.34, "In24–O178": 3.49, "In28–O223": 2.82, "Zn49–O100": 3.23}}], "r²SCAN": [{"eV_higher": 0.08, "net_spin_moment_mu_B": 0, "new_bonds_angstrom": {"Ga9–O231": 2.16, "Ga11–O128": 1.96, "In30–O184": 2.27, "In30–O244": 2.46, "In30–Se246": 2.87, "In32–O114": 2.32, "Si147–Se246": 2.31, "O178–Se246": 1.9}, "broken_bonds_angstrom": {"Ga11–O178": 2.71, "Ga17–O114": 2.91, "Ga20–O242": 2.89, "In24–O178": 3.37, "In25–O184": 2.62, "In30–O202": 2.71, "In32–O128": 2.65, "Zn49–O100": 3.24, "Zn50–O78": 2.42, "Zn54–O61": 3.04}}, {"eV_higher": 0.12, "net_spin_moment_mu_B": 0, "new_bonds_angstrom": {"In30–O184": 2.19, "In30–O244": 2.46, "O107–Se246": 2.2, "Si147–Se246": 2.36, "O178–Se246": 2.09}, "broken_bonds_angstrom": {"In24–O178": 3.19, "In25–O184": 2.67}}, {"eV_higher": 0.2, "net_spin_moment_mu_B": 0, "new_bonds_angstrom": {"Ga11–Se246": 2.71, "In30–O184": 2.16, "In30–O244": 2.41, "Zn54–O108": 2.2, "O107–Se246": 1.92, "Si147–Se246": 2.36}, "broken_bonds_angstrom": {"In25–O184": 2.81, "Zn54–O61": 2.93, "Zn56–O105": 2.54}}, {"eV_higher": 0.35, "net_spin_moment_mu_B": 0, "new_bonds_angstrom": {"Ga9–O231": 2.17, "Ga11–Se246": 2.71, "In26–O234": 2.39, "In28–O212": 2.32, "In30–O184": 2.21, "In30–O244": 2.34, "Zn49–O61": 2.14, "Zn49–O202": 2.19, "Zn52–O188": 2.23, "O107–Se246": 1.93, "Si147–Se246": 2.35}, "broken_bonds_angstrom": {"Ga20–O242": 2.66, "In28–O223": 2.78, "Zn49–O100": 3.14, "Zn49–O178": 2.71, "Zn54–O61": 3.03}}, {"eV_higher": 0.39, "net_spin_moment_mu_B": 0, "new_bonds_angstrom": {"Ga9–O231": 2.03, "Ga11–O128": 1.92, "Ga14–O178": 2.12, "In26–O202": 2.25, "In28–O212": 2.37, "In30–O184": 2.25, "In30–O244": 2.47, "In30–Se246": 2.88, "Zn41–O196": 2.01, "Zn49–O61": 2.14, "Zn49–Se246": 2.58, "Zn53–O123": 2.21, "Si147–Se246": 2.44, "O178–Se246": 1.86}, "broken_bonds_angstrom": {"Ga17–O114": 2.93, "Ga20–O242": 2.78, "In24–O178": 5.24, "In25–O184": 2.66, "In26–O196": 2.61, "In28–O223": 2.72, "In30–O202": 3.21, "In32–O128": 2.87, "Zn41–O178": 5.32, "Zn49–O100": 2.81, "Zn49–O178": 3.35, "Zn54–O205": 2.35, "Zn60–O62": 2.9}}]}}, "charges_tried_and_not_held_with_the_passivant": {"HSE06": {"+5": "the charge or a change of bonds went elsewhere in the stack"}, "r²SCAN": {"+5": "a hole lay in the stack's own filled states, wholly or in part"}}, "run_times": ["r²SCAN relaxation in our DFT code, 85 runs (244 to 245 atoms): 83 to 5,354 s each on 16 vCPUs (AMD EPYC, AMD EPYC 9755, Intel Xeon, Intel Xeon 6975P-C, Intel Xeon Platinum 8488C).", "search of the defect's forms with the learned potential PET-MAD, 4 runs (244 to 245 atoms): 211 to 565 s each on 16 vCPUs (AMD EPYC, Intel Xeon).", "r²SCAN single point with a search for lower states in our DFT code, 11 runs (244 to 245 atoms): 119 to 556 s each on 16 vCPUs (AMD EPYC, Intel Xeon, Intel Xeon Platinum 8375C).", "r²SCAN rough single points on the proposed forms in our DFT code, 12 runs (244 to 245 atoms): 61 to 295 s each on 16 vCPUs (AMD EPYC, Intel Xeon, Intel Xeon Platinum 8488C).", "relaxations with a learned potential, and not DFT, 16 runs (244 to 245 atoms): 7 to 21 s each on one shared H100.", "HSE06 relaxation in our DFT code, 6 runs (244 to 245 atoms): 17 to 34 s each on one H200.", "HSE06 single point with a search for lower states in our DFT code, 4 runs (244 to 245 atoms): 38 to 68 s each on one H200.", "HSE06 relaxation in our DFT code, 4 runs (245 atoms): 555 to 1,253 s each on 16 vCPUs (AMD EPYC, Intel Xeon, Intel Xeon 6975P-C).", "HSE06 relaxation in our DFT code, 3 runs (245 atoms): 577 to 1,534 s each on 32 vCPUs (AMD EPYC, Intel Xeon).", "HSE06 single point with a search for lower states in our DFT code, 6 runs (245 atoms): 40 to 55 s each on one H100.", "r²SCAN relaxation in our DFT code, 6 runs (245 atoms): 20 to 31 s each on one H100.", "r²SCAN single point with a search for lower states in our DFT code (245 atoms): 14 s on one H100.", "HSE06 relaxation in our DFT code, 2 runs (245 atoms): 23 to 36 s each on one H100.", "HISS single point with a search for lower states in our DFT code, 4 runs (244 to 245 atoms): 51 to 89 s each on one H200.", "TASK single point with a search for lower states in our DFT code, 9 runs (244 to 245 atoms): 119 to 486 s each on 16 vCPUs (AMD EPYC, Intel Xeon).", "HISS single point with a search for lower states in our DFT code (245 atoms): 57 s on one H100.", "HISS single point with a search for lower states in our DFT code, 5 runs (245 atoms): 822 to 1,790 s each on 32 vCPUs (AMD EPYC, Intel Xeon).", "TASK single point with a search for lower states in our DFT code (245 atoms): 17 s on one H100."]}